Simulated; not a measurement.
{"formula": "As2Se3", "space_group": "P-1", "property": "point defect", "of": {"defect": "Se vacancy", "site": ["Se", "2i", 0.3219, 0.7824, 0.8853]}, "method": {"name": "r²SCAN+rVV10 supercell at one k-point, searched from several starting structures in PBEsol, corrected for its size, and set against HSE06's band edges", "program": "VASP 6.6.1, with our DFT code for the band edges and the permittivity, and pydefect 0.10.1 for the correction", "known_error": "Seven anion vacancies' levels were 0.6 eV from measured ones on average; formation energies were 0.5 eV off for Schottky and Frenkel pairs, nearly all in halides, and a like calculation of neutral oxygen vacancies was 0.8 eV off."}, "notes": ["Only the nearest neighbours are listed, so longer bonds may be left out.", "The remaining notes are on the crystal's structure and ground state.", "The gap in r²SCAN+rVV10 is typically 20 to 30% too narrow, by our tests."], "caution": "Some of these results are doubtful; see the notes after them.", "values": {"host_band_gap_eV": 1.9, "stable_charges": [0], "further_charges_may_be_stable": true, "transition_levels": [], "formation_energy_with_fermi_level_at_valence_band_top_eV": {"+1": 1.11, "0": 0.75}, "formation_energy_with_fermi_level_in_mid_gap_eV": 0.75, "growth_for_these_energies": {"favours_the_defect": "most", "chemical_potentials_from_elements_at_0_K_eV": {"Se": -0.14}, "in_equilibrium_with": ["solid As₄Se₄ from the Materials Project"]}, "opposite_growth": {"chemical_potentials_from_elements_at_0_K_eV": {"Se": -0.01}, "in_equilibrium_with": ["solid AsSe₂ from Alexandria"], "adds_to_formation_energy_eV": 0.13}}, "structure": {"cell": {"a": 6.063, "b": 9.103, "c": 10.547, "alpha": 102.12, "beta": 102.63, "gamma": 89.73}, "sites": [["As", "2i", 0.0573, 0.1292, 0.1643], ["As", "2i", 0.1786, 0.8173, 0.3373], ["As", "2i", 0.3925, 0.6878, 0.6667], ["As", "2i", 0.3942, 0.3701, 0.8275], ["Se", "2i", 0.0545, 0.2848, 0.8804], ["Se", "2i", 0.0854, 0.0779, 0.3829], ["Se", "2i", 0.2316, 0.3792, 0.2438], ["Se", "2i", 0.2604, 0.4275, 0.6104], ["Se", "2i", 0.3219, 0.7824, 0.8853], ["Se", "2i", 0.4955, 0.881, 0.2551]], "relaxed_in": "r²SCAN+rVV10", "starting_structure": "a guess, made by putting other elements into another crystal's structure, and relaxing or resizing it with learned potentials"}, "ground_state": {"method": "r²SCAN+rVV10", "program": "our DFT code", "energy_above_hull_meV_per_atom": 21, "magnetic_order": "none"}, "notes_on_the_results": {"notes": ["From another starting structure this defect rearranged the whole cell, so a lower form exists, its energies are upper limits, and its levels may be wrong.", "Charges from +2 to 0 were calculated, in a supercell of 60 atoms whose images lie 11.0 Å apart. There, at one mean-value k-point, away from Γ, VASP relaxed nine defect structures with PBEsol, and then, with r²SCAN+rVV10, the best at each charge that the defect held. A relaxation stops, often at its first step in the second functional, once it is predicted to gain under 4 meV more in the first or 8 meV in the second, and that gain is counted. One that runs out of steps may have up to 50 meV left. The size correction (after Kumagai and Oba) uses a static permittivity of 7.2 to 10.2 by axis. Of two sites it is on the one that is lowest at a charge of +2, by 0.14 eV in PBEsol. Its other charges were started only there, and on another site its levels may differ. Of the six sites that Se has, only three were calculated.", "Aligned by the mean electrostatic potential, HSE06's valence-band top lies 0.22 eV below r²SCAN+rVV10's, and its conduction-band bottom 0.27 eV above r²SCAN+rVV10's, whose gap is 1.41 eV with the supercell's settings. Unless it is said below, a deep level stays put while those edges move, so its depth changes by that edge's shift.", "The defect is neutral at every Fermi level, with no level in the gap. No positive state was found to be stable in the gap (though the crossing (+2/0) lies only 0.17 eV inside the valence band).", "At a charge of 0, one As atom nearby moves 1.0 Å towards the site, and then has 2 Se at 2.41 to 2.44 Å and 1 As at 2.63 Å.", "At a charge of +2 it or the atoms near it can rearrange, but the best such structure that was found misses being stable by 0.34 eV where it comes nearest: one As atom nearby moves 1.1 Å away from the site, and then has 3 Se at 2.35 to 2.74 Å, while one other As atom moves 0.6 Å.", "It didn't settle on every site, so a lower one may have been missed. No run was made at a negative charge, since the search stops where PBEsol shows no level of the defect's own for more electrons, so such a state isn't ruled out.", "With the Fermi level at the conduction-band bottom, As on Se's site and a distant vacancy of As together cost 1.1 eV less, so there this vacancy may turn into such a pair.", "These numbers aren't settled, and are only for information. With the Fermi level at the valence-band top, the formation energy came out at 1.09 eV at a charge of +2.", "The remark that a lower form exists rests on a run at a charge of −2, beyond the charges that were calculated here. So a further charge may be stable, but that doesn't show a lower form at any of these.", "The remaining notes are on the crystal's structure and ground state.", "The crystal lies 21 meV per atom above another structure of this formula, a measured one (COD 9011471) in space group P2_1/c."]}, "run_times": {"this_property": ["Our DFT code, r²SCAN single point (20 atoms, 24 k-points): 25 s on 4 vCPUs (AMD EPYC).", "Our DFT code, r²SCAN single point (20 atoms, 72 k-points): 20 s on 16 vCPUs (AMD EPYC).", "Our DFT code, r²SCAN single point with band energies, 3 runs (20 atoms, 24 k-points): from 15 s (bands at 15 k-points) to 26 s (bands at 84 k-points) on 16 vCPUs (AMD EPYC), summing to 61 s.", "Our DFT code, HSE06 single point with band energies (20 atoms, 30 k-points, bands at 4 k-points): 6.8 min on 32 vCPUs (Intel Xeon).", "Our DFT code, r²SCAN single point with band energies (20 atoms, 45 k-points, bands at 4 k-points): 17 s on 16 vCPUs (Intel Xeon).", "Our DFT code, r²SCAN DFPT Γ-point phonons, permittivity and Born charges with their ground state (20 atoms, 36 k-points, further k-points of its own for the field's response): 4.5 min on 16 vCPUs (Intel Xeon).", "pydefect, finite-size charge corrections, 8 runs: 2 to 3 s each on 4 vCPUs (AMD EPYC), summing to 17 s.", "Its runs, timed or not, include those on the perfect crystal, and any on an element, but not those behind its hull of competing phases."]}}